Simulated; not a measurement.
{"formula": "Y2PtGa3", "space_group": "Fmmm", "property": "relaxed structure and formation energy", "method": {"name": "r²SCAN", "program": "dft", "known_error": "On alloys and other crystals with few anions or none in our tests, it missed measured formation enthalpies by 0.05 eV per atom and volumes by 1.5% on average. Its competing phases and elements may have used any of our builds. Put on one zero, their energies agreed within 0.13 meV per atom in nine of ten, but about one magnetic run in fifty ended in another state."}, "notes": ["A learned potential took the relaxation's first steps, and DFT finished it. No distortion of lower symmetry was looked for, except any that an order of spins or orbitals brings, so the crystal may be unstable against one.", "The values with spin–orbit coupling rest on a further run, with no atom moved. All the others leave it out.", "The hull is built from a list of measured and predicted phases of these elements, in the same method. Most of those were relaxed by a learned potential and then loosely by DFT, which in a few left the potential's cell as it was.", "In our tests the cohesive energies of 22 transition metals missed by 0.4 eV per atom on average, and a compound carries its elements' errors in proportion.", "The states at the Fermi level are averaged over about 0.1 eV.", "A label such as Y1 counts that element's sites, in the structure's order.", "The formation energy is relative to hcp Y (ferromagnetic in r²SCAN, unlike the real metal; the moments lower that metal by about 40 meV per Y atom), fcc Pt and α-Ga."], "values": {"formation_energy_eV_per_atom": -0.958, "energy_above_hull_meV_per_atom": 31, "cohesive_energy_eV_per_atom": 4.7, "band_gap_eV": 0.0, "states_at_fermi_level_per_eV_per_atom": 0.39, "unenhanced_sommerfeld_coefficient_mJ_per_K2_per_mol_of_atoms": 0.92, "density_g_per_cm3": 7.97, "volume_Å3_per_atom": 20.21, "magnetic_order": "none", "formation_energy_with_spin_orbit_eV_per_atom": -0.952, "band_gap_with_spin_orbit_eV": 0.0, "states_at_fermi_level_with_spin_orbit_per_eV_per_atom": 0.38, "dimensions_of_bonding": 3, "is_polar": false, "nearest_neighbours_Å": {"Ga–Ga": 2.51, "Pt–Ga": 2.53, "Y–Pt": 3.07}, "neighbours": {"Y1": "4 Pt at 3.12 Å, 8 Ga at 3.12 Å and 2 Y at 3.67 Å", "Y2": "2 Pt at 3.07 Å, 10 Ga (4 at 3.08 and 6 at 3.16 Å) and 1 Y at 3.52 Å", "Pt": "3 Ga at 2.53 Å and 6 Y (2 at 3.07 and 4 at 3.12 Å)", "Ga1": "2 Ga at 2.51 Å, 1 Pt at 2.53 Å and 6 Y (4 at 3.12 and 2 at 3.16 Å)", "Ga2": "2 Ga at 2.51 Å, 1 Pt at 2.53 Å and 6 Y (2 at 3.08, 2 at 3.12 and 2 at 3.16 Å)"}, "lowest_mixture_of_other_formulas": [{"formula": "YGa2", "space_group": "P6/mmm", "share_of_atoms": 0.5, "formation_energy_eV_per_atom": -0.773, "structure_is_from": "the Materials Project"}, {"formula": "YPtGa", "space_group": "Pnma", "share_of_atoms": 0.5, "formation_energy_eV_per_atom": -1.203, "structure_is_from": "the Materials Project"}], "energy_above_that_mixture_meV_per_atom": 31}, "structure": {"cell": {"a": 7.346, "b": 8.738, "c": 15.114}, "sites": [["Y", "8f", 0.25, 0.25, 0.25], ["Y", "8g", 0.2394, 0, 0], ["Pt", "8i", 0, 0, 0.1668], ["Ga", "8i", 0, 0, 0.3339], ["Ga", "16m", 0, 0.249, 0.4169]], "relaxed_in": "r²SCAN", "before_relaxation": {"source": "a guess, made by putting other elements into a known structure and scaling its cell", "space_group": "Fmmm", "cell": {"a": 7.614, "b": 8.634, "c": 15.011}, "sites": [["Y", "8f", 0.25, 0.25, 0.25], ["Y", "8g", 0.2324, 0, 0], ["Pt", "8i", 0, 0, 0.1687], ["Ga", "8i", 0, 0, 0.3356], ["Ga", "16m", 0, 0.2461, 0.4164]]}}, "notes_on_the_results": {"notes": ["Another structure of this formula, one from Alexandria in space group Cm, lies 4 meV per atom below the crystal, which counts as a tie, and its volume is about 2% smaller.", "No lower state came from starting with parallel or opposed spins."]}, "run_times": {"relaxation_and_ground_state": ["The learned potential PET-MAD, first guess at the structure, which DFT may not use (12 atoms): 14 s on 4 vCPUs (AMD EPYC).", "r²SCAN single point, 7 runs (12 atoms): from 13 s (128 k-points, light settings) to 37 s (128 k-points, spin-polarised, light settings) on 4 vCPUs (Intel Xeon), summing to 3.0 min.", "r²SCAN single point, 5 runs: from 6 s (12 atoms, 384 k-points) to 32 s (24 atoms, 72 k-points, spin-polarised, light settings) on 16 vCPUs, summing to 83 s.", "r²SCAN relaxation (12 atoms, 189 k-points, 5 steps): 19 s on 16 vCPUs (Intel Xeon).", "r²SCAN single point with band energies (12 atoms, 189 k-points, bands at 193 k-points): 19 s on 16 vCPUs (Intel Xeon).", "r²SCAN single point with density of states (12 atoms, 75 k-points, 600-point k-mesh for the density of states): 14 s on 16 vCPUs (Intel Xeon).", "r²SCAN+SOC single point with density of states (12 atoms, 75 k-points, 600-point k-mesh for the density of states): 45 s on 16 vCPUs (Intel Xeon).", "Together these used 61 vCPU-minutes."]}}